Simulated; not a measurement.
{"formula": "NaSrSn2", "space_group": "Cmcm", "property": "relaxed structure and formation energy", "method": {"name": "r²SCAN", "program": "dft", "known_error": "On alloys and other crystals with few anions or none in our tests, it missed measured formation enthalpies by 0.05 eV per atom and volumes by 1.5% on average. Its competing phases and elements may have used any of our builds. Put on one zero, their energies agreed within 0.13 meV per atom in nine of ten, but about one magnetic run in fifty ended in another state."}, "notes": ["A learned potential took the relaxation's first steps, and DFT finished it. No distortion of lower symmetry was looked for, except any that an order of spins or orbitals brings, so the crystal may be unstable against one.", "The values with spin–orbit coupling rest on a further run, with no atom moved. All the others leave it out.", "The hull is built from a list of measured and predicted phases of these elements, in the same method. Most of those were relaxed by a learned potential and then loosely by DFT, which in a few left the potential's cell as it was.", "The states at the Fermi level are averaged over about 0.1 eV.", "The formation energy is relative to bcc Na, fcc Sr (ferromagnetic in r²SCAN, unlike the real metal; the moments lower that metal by about 8 meV per Sr atom) and grey Sn.", "Our list of phases has no other structure of this formula, so none was compared.", "r²SCAN puts grey tin, the reference for Sn, about 0.1 eV per atom too far below white tin, the metal (against the real difference in Mehl et al., arXiv:2010.07168). So a metal's formation energy can be about 0.1 eV too high for each Sn atom, as our fit to measured intermetallics also finds, with a wide scatter. That changes its energy above the hull only where elemental Sn is a competing phase."], "structure": {"cell": {"a": 5.02, "b": 13.886, "c": 7.432}, "sites": [["Na", "4c", 0, 0.2204, 0.25], ["Sr", "4c", 0, 0.9391, 0.25], ["Sn", "8f", 0, 0.399, 0.5579]], "relaxed_in": "r²SCAN", "before_relaxation": {"source": "a calculated one from the Alexandria database", "space_group": "Cmcm", "cell": {"a": 5.039, "b": 13.833, "c": 7.462}, "sites": [["Na", "4c", 0, 0.2197, 0.25], ["Sr", "4c", 0, 0.9394, 0.25], ["Sn", "8f", 0, 0.397, 0.5559]]}}, "values": {"formation_energy_eV_per_atom": -0.52, "energy_above_hull_meV_per_atom": 17, "cohesive_energy_eV_per_atom": 2.87, "band_gap_eV": 0.0, "states_at_fermi_level_per_eV_per_atom": 0.28, "unenhanced_sommerfeld_coefficient_mJ_per_K2_per_mol_of_atoms": 0.67, "density_g_per_cm3": 4.46, "volume_Å3_per_atom": 32.38, "magnetic_order": "none", "formation_energy_with_spin_orbit_eV_per_atom": -0.523, "band_gap_with_spin_orbit_eV": 0.0, "states_at_fermi_level_with_spin_orbit_per_eV_per_atom": 0.28, "dimensions_of_bonding": 3, "is_polar": false, "nearest_neighbours_Å": {"Sn–Sn": 2.86, "Na–Sn": 3.33, "Sr–Sn": 3.44}, "neighbours": {"Na": "6 Sn (4 at 3.33 and 2 at 3.37 Å) and 3 Sr (1 at 3.91 and 2 at 3.94 Å)", "Sr": "8 Sn (4 at 3.44 and 4 at 3.66 Å), 3 Na (1 at 3.91 and 2 at 3.94 Å) and 2 Sr at 4.08 Å", "Sn": "2 Sn at 2.86 and 2.93 Å (107° apart), 3 Na (2 at 3.33 and 1 at 3.37 Å) and 4 Sr (2 at 3.44 and 2 at 3.66 Å)"}, "lowest_mixture_of_other_formulas": [{"formula": "Na10SrSn12", "space_group": "I-43m", "share_of_atoms": 0.471, "formation_energy_eV_per_atom": -0.328, "structure_is_from": "the Materials Project"}, {"formula": "SrSn", "space_group": "Cmcm", "share_of_atoms": 0.459, "formation_energy_eV_per_atom": -0.795, "structure_is_from": "the Materials Project"}, {"formula": "Na11Sn6", "space_group": "Cmcm", "share_of_atoms": 0.07, "formation_energy_eV_per_atom": -0.255, "structure_is_by_analogy": true}], "energy_above_that_mixture_meV_per_atom": 17}, "notes_on_the_results": {"notes": ["The relaxed crystal is itself among the listed phases, one from Alexandria.", "No moments survive from a start with parallel spins.", "Its electrons could fill whole bands, but these overlap the next by at least 1.87 eV."]}, "run_times": {"relaxation_and_ground_state": ["The learned potential PET-MAD, first guess at the structure, which DFT may not use (8 atoms): 12 s on 4 vCPUs (AMD EPYC).", "r²SCAN single point, 4 runs (8 atoms): from 14 s (144 k-points, light settings) to 31 s (360 k-points) on 4 vCPUs (Intel Xeon), summing to 97 s.", "r²SCAN relaxation (8 atoms, 160 k-points, 5 steps): 11 s on 16 vCPUs (Intel Xeon).", "r²SCAN single point with band energies (8 atoms, 192 k-points, bands at 190 k-points): 10 s on 16 vCPUs (Intel Xeon).", "r²SCAN single point with density of states (8 atoms, 96 k-points, 768-point k-mesh for the density of states): 15 s on 16 vCPUs (Intel Xeon).", "r²SCAN+SOC single point with density of states (8 atoms, 96 k-points, 768-point k-mesh for the density of states): 1.8 min on 16 vCPUs (Intel Xeon).", "Together these used 46 vCPU-minutes."]}}